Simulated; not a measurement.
{"material": "amorphous Ge₃₇Ga₁₃S₃₇.₅Te₁₂.₅", "family": "chalcogenide glasses", "design": {"Ge": 37, "As": 0, "Sb": 0, "Si": 0, "Ga": 13, "chalcogens": {"S": 75, "Te": 25}}, "nominal_atomic_percent": {"Ge": 37, "Ga": 13, "S": 37.5, "Te": 12.5}, "method": "A learned potential (a NEP fitted to r²SCAN-D3) cooled 16 melts of about 400 atoms from 1400 K at 0.5 K/ps in LAMMPS. The melts were cooled under 0.1 GPa, which was then released. The densities and neighbours are the potential's, at 300 K, over the 16 that stayed amorphous. The mean coordination counts an atom's neighbours, which lie within 1.18 times the sum of the covalent radii. The neighbours are counted in the same way. The rest are means over small cells, which the potential quenched faster. r²SCAN-D3 in the DFT code relaxed the atoms without spin, in a cell whose volume the potential had set, and HSE06 was run on the result. A gap lies between a cell's highest filled and lowest empty levels at Γ. The gap without tail states leaves about four orbitals per hundred atoms out of each band. The formation energy is from the elements' crystals, with no correction. The quench is many orders of magnitude faster than any real melt's, and the glass has no hydrogen or pores, so a deposited film may be denser or lighter. This composition may crystallise or unmix when it is really melted. In tests r²SCAN-D3 lowered the potential's resting cells by 20 to 75 meV/atom, so the potential's structures are approximate.", "check_against_measurements": {"summary": "This method's density was compared with 44 bulk chalcogenide glasses. It was 5% low on average and 12% low at worst, and a change between any two was off by 4.4% (root mean square). Between like glasses of one series it did no better than keeping the volume of an atom constant. The error follows the composition, for a reason that is unchecked. Ge–As–Se glasses with at most 25% Ge and at least 60% Se were 6 to 10% too light and GeS₂ 12%, while selenides with 33 to 40% Ge were within 2%, glasses with Ga within about 3%, and tellurides 0 to 5% too light. The number density is the same quantity over the known mean mass, so it has the same errors. No deposited film was compared, and nor was any gap, formation energy or coordination number.", "properties": {"density": {"bar": "met", "least_change_taken_as_resolved": "13%"}, "number density": {"bar": "met", "least_change_taken_as_resolved": "13%"}}}, "density_g_per_cm3": {"mean": 4.108, "standard_error": 0.006}, "atoms_per_nm3": {"mean": 38.711, "standard_error": 0.059}, "mean_coordination": {"mean": 3.133, "standard_error": 0.005}, "formation_energy_ev_per_atom": {"mean": -0.24, "standard_error": 0.004}, "r2scan_gap_ev": {"mean": 0.696, "standard_error": 0.069}, "r2scan_gap_without_tail_states_ev": {"mean": 1.55, "standard_error": 0.025}, "hse06_gap_ev": {"mean": 0.97, "standard_error": 0.083}, "hse06_gap_without_tail_states_ev": {"mean": 1.927, "standard_error": 0.024}, "each_glass_density_g_per_cm3": [4.089, 4.136, 4.118, 4.084, 4.119, 4.112, 4.098, 4.109, 4.125, 4.169, 4.07, 4.084, 4.103, 4.077, 4.123, 4.115], "neighbours": {"Ga": {"Ga": {"number": 0.005, "distance_angstrom": 2.852}, "Ge": {"number": 0.139, "distance_angstrom": 2.479}, "S": {"number": 3.362, "distance_angstrom": 2.314}, "Te": {"number": 0.495, "distance_angstrom": 2.651}}, "Ge": {"Ga": {"number": 0.049, "distance_angstrom": 2.479}, "Ge": {"number": 1.467, "distance_angstrom": 2.554}, "S": {"number": 1.363, "distance_angstrom": 2.365}, "Te": {"number": 0.729, "distance_angstrom": 2.74}}, "S": {"Ga": {"number": 1.165, "distance_angstrom": 2.314}, "Ge": {"number": 1.345, "distance_angstrom": 2.365}}, "Te": {"Ga": {"number": 0.515, "distance_angstrom": 2.651}, "Ge": {"number": 2.158, "distance_angstrom": 2.74}, "Te": {"number": 0.018, "distance_angstrom": 3.081}}}, "small_cells": {"asked": 6, "relaxed": 6, "with_hse06": 6, "whose_relaxation_ended_early": 0, "with_crystalline_order": 0}, "run_times": ["a learned potential's quench at 0.5 K/ps in LAMMPS, 4 melts to a run, 4 runs (400 atoms): 5,882 to 5,922 s each on 4 vCPUs (Intel Xeon).", "a learned potential's quench of 6 small cells in LAMMPS (80 atoms): 228 s on 4 vCPUs (Intel Xeon).", "r²SCAN-D3 relaxation, 6 runs (78 to 83 atoms): 117 to 250 s each on 16 vCPUs (AMD EPYC, Intel Xeon).", "r²SCAN-D3 single point, 6 runs (78 to 83 atoms): 11 to 14 s each on 16 vCPUs (AMD EPYC).", "HSE06 single point, 6 runs (78 to 83 atoms): 21 to 36 s each on 16 vCPUs (AMD EPYC)."]}